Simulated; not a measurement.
{"step": "MoO2Br2* → MoOBr2* + O*", "face": "hexagonal MoSi₂(10-11)", "about": "Part of a network of reactions for the thermal atomic layer deposition of MoSi2 on itself. The slab was cut from the crystal at rev-vdW-DF2's lattice (a = 4.612, c = 6.600 Å), and is 6.8 Å thick, with its lowest 45% of atoms held and Si outermost. In rev-vdW-DF2 it had the lowest surface energy, by only 0.7%, of 24 endings of 6 low-index faces that aren't polar, each in its smallest cell, at chemical potentials midway between those of the film's equilibria with its two neighbouring solids. In rev-vdW-DF2's tests of this slab with Cl, CO and an adatom, a finer k-mesh than the energies' moved an energy of adsorption by up to 0.02 eV (1.5%), a wider cell (where the site was the same) by 0.02 eV (1.3%), and more held layers by 0.03 eV (2.0%), where the percentages are of those energies' mean size. The solid MoSi2 of a cycle's reactions is the usual form, against which this one's static energy is +0.028 eV an atom in rev-vdW-DF2. The film is taken to be this form of the crystal, though it may grow in another, or be amorphous.", "method": "Plane-wave PAW DFT in our DFT code. rev-vdW-DF2 made the structures and vibrations, from starts that learned potentials proposed, and r²SCAN+rVV10, optB88-vdW and RPBE are single points on those structures. optB88-vdW is close kin to rev-vdW-DF2, so their agreement shows little, and RPBE has no dispersion, so it binds large fragments too weakly. A star marks what is adsorbed. Each fragment is alone in its cell on a clean face, where a film that grows is crowded and rough. Energies are electronic, with no zero-point energy unless they say so. The slab is Mo18Si42, with its lowest 27 atoms held, in a cell of 1.07 nm² by 22.5 Å, with a dipole correction. Its k-mesh is 2×2 shifted for structures and 3×3 for energies, which are extrapolated from a Gaussian smearing of 0.2 eV. Each energy had a search for lower electronic states. rev-vdW-DF2's also tested for a magnet, and the other methods have spin only where it found one. Wavenumbers are with the slab held still, so by the reduced mass the stretch of a bond to one of its atoms is too low, by up to about half where that atom is much the lighter. Reactants and products are each at their lowest found, and apart, from runs that aren't among those timed here. For a metal complex that any cycle doses, a whole silane, H2, O2, O3 and N2O, that is only among the forms in which it lands from the gas. Free molecules and solids were relaxed in rev-vdW-DF2 too, in cells and meshes of their own, and each method has one cutoff for them and the slab. Atoms count as bonded within 1.22 times the sum of their covalent radii plus 0.1 Å, and hollows of different stacking aren't told apart.", "search": "The learned potential PET-MAD began 18 scans and 40 guesses with the bonds half made, and refined the lowest, which it also tried at 24 other places. Another learned potential climbed from 32 copies of the lowest tops. DFT tried 3 of the lowest paths, and a lower one may exist. Moves between sites and conformers are taken to be faster than the step. One calculator jumped between all these structures, which is the likely cause of any warning on its trajectory's energy.", "known_errors": ["Against 15 barriers of small molecules on Ru, Rh, Ir and NiAl, derived from measurements (three are those of functionals that match molecular beams, one of them RPBE), the mean absolute error was 0.41 eV (46% of the mean size) in rev-vdW-DF2, 0.50 (55%) in r²SCAN+rVV10, 0.35 (39%) in optB88-vdW and 0.16 (18%) in RPBE. On average rev-vdW-DF2 put the 7 from the gas 0.56 eV (77%) too low, the 5 splittings on the surface 0.29 eV (31%) too low and the 3 recombinations 0.28 eV (22%) too high. In rev-vdW-DF2, 29 differences between them of over 0.2 eV (0.87 on average) were 58% off, and 86% had the right sign. So rev-vdW-DF2 missed our pass mark (0.2 eV and 25%, with differences under 50% off and 85% right in sign). RPBE met it. Trends between faces are barely tested. No measured case had a halogen, a precursor or a large ligand, or was on Mo or a silicide.", "In all 26 whole reactions that were checked against tabulated enthalpies (of metal halides, carbonyls and RuO₄), all four methods put the way from the gaseous precursor to the film too far uphill, by a mean 1.6 to 1.9 eV a molecule (47% to 57% of the mean size). Their spread doesn't show this error, and how it's shared among the steps is unknown.", "A random 162 steps were searched again on PET-MAD alone, about three times as hard and from another seed. In rev-vdW-DF2 its top was over 0.1 eV lower (about 14% of a typical barrier) in 24, and that much higher in 11. Only 10 of the lower ones were converged saddles that lead to the products, and those were at most 0.5 eV lower.", "As a test of the program alone, VASP made r²SCAN+rVV10 single points on the same structures for 1099 steps of smaller fragments without spin. Its barriers differed from our DFT code's by a mean 0.004 eV (0.6% of their mean size), and by at most 0.03."], "outcome": "The top is a saddle that was converged on DFT's forces, with a negative curvature along its mode. DFT relaxations from its two sides gave the structures before and after it. Those could stop at 0.05 eV/Å, so either may be a shelf and no true minimum.", "top_above_the_reactants_eV": {"rev-vdW-DF2": 0.76, "r²SCAN+rVV10": 0.85, "optB88-vdW": 0.71, "RPBE": 0.66, "range": "0.19 eV, 26% of their mean size (0.14 eV without RPBE)"}, "top_above_the_free_molecule_eV": {"rev-vdW-DF2": -2.65, "r²SCAN+rVV10": -3.03, "optB88-vdW": -2.7, "RPBE": -0.94, "range": "2.09 eV, 90% of their mean size (0.38 eV without RPBE)", "signs": "agree"}, "reaction_energy_eV": {"rev-vdW-DF2": -0.51, "r²SCAN+rVV10": -0.44, "optB88-vdW": -0.56, "RPBE": -0.56, "range": "0.12 eV, 23% of their mean size (0.12 eV without RPBE)", "signs": "agree"}, "rates": {"about": "By transition-state theory, at kT/h over the highest in free energy of the top and the two sides, with no tunnelling, diffusion or count of equivalent paths. Where two fragments meet, a constant is per site, and is to be multiplied by both coverages. The adsorbate's atoms vibrate harmonically on a rigid slab, with imaginary modes and those under 50 cm⁻¹ raised to that, which understates the entropy of what is loosely bound.", "°C": [200, 300, 400], "forward": {"rev-vdW-DF2_zero_point_change_to_the_top_eV": -0.02, "rev-vdW-DF2_prefactor_over_the_top_at_300_°C_per_s": "1.0e+13", "log10_rate_constant_per_s": {"rev-vdW-DF2": [5.1, 6.5, 7.5], "r²SCAN+rVV10": [4.2, 5.7, 6.8], "optB88-vdW": [5.6, 7.0, 7.9], "RPBE": [6.1, 7.4, 8.2], "range": [1.9, 1.7, 1.4], "range_without_RPBE": [1.4, 1.3, 1.1]}}, "backward": {"rev-vdW-DF2_zero_point_change_to_the_top_eV": -0.02, "rev-vdW-DF2_prefactor_over_the_top_at_300_°C_per_s": "1.1e+13", "log10_rate_constant_per_s": {"rev-vdW-DF2": [-0.3, 2.1, 3.7], "r²SCAN+rVV10": [-0.5, 1.9, 3.6], "optB88-vdW": [-0.3, 2.1, 3.7], "RPBE": [0.2, 2.5, 4.1], "range": [0.7, 0.6, 0.5], "range_without_RPBE": [0.2, 0.2, 0.1]}}, "from_the_gas": {"about": "Of an ideal gas that is trapped at every collision, and then either leaves or takes this step, on 15 sites a nm².", "collisions_per_site_and_s_at_10_Pa": [4800.0, 4300.0, 4000.0], "log10_chance_per_collision": {"rev-vdW-DF2": [0.0, 0.0, 0.0], "r²SCAN+rVV10": [0.0, 0.0, 0.0], "optB88-vdW": [0.0, 0.0, 0.0], "RPBE": [0.0, 0.0, 0.0], "range": [0.0, 0.0, 0.0], "range_without_RPBE": [0.0, 0.0, 0.0]}}}, "in_rev-vdW-DF2": {"apart": {"MoO2Br2*": "Mo to 2 Mo and 3 Si; Br to 1 Si; O to 1 Mo and 1 Si; O to 1 Si", "MoOBr2*": "Mo to 2 Mo and 3 Si; Br to 1 Si; O to 1 Mo and 1 Si", "O*": "O to 2 Si"}, "along_the_path": {"before": {"eV_against_the_top_on_the_structures_mesh": -0.42, "parting_Mo1–O4_Å": 2.15, "bonded": "Mo to 2 Mo and 3 Si; Br to 1 Si; O to 1 Si; O to 1 Mo and 1 Si"}, "top": {"eV_against_the_top_on_the_structures_mesh": 0.0, "parting_Mo1–O4_Å": 3.14, "bonded": "Mo to 2 Mo and 3 Si; Br to 1 Si; O to 1 Si; O to 1 Mo and 1 Si"}, "after": {"eV_against_the_top_on_the_structures_mesh": -1.36, "parting_Mo1–O4_Å": 3.93, "bonded": "Mo to 2 Mo and 3 Si; Br to 1 Si; O to 2 Si; O to 1 Mo and 1 Si"}}, "at_the_top": {"bonds_to_the_slab_Å": {"Mo1–Si(s)": [2.41, 2.87, 3.09], "Mo1–Mo(s)": [2.63, 2.76], "Br3–Si(s)": [2.49], "O4–Si(s)": [1.56], "O5–Si(s)": [1.73], "O5–Mo(s)": [2.15]}, "own_bonds_Å": {"Mo1–Br2": 2.46, "Mo1–Br3": 2.69, "Mo1–O5": 1.97}, "bader_charge_e": -2.54, "bader_charges_e": {"Mo1": 1.02, "Br2": -0.39, "Br3": -0.48, "O4": -1.36, "O5": -1.32}, "work_function_eV": {"clean": 5.07, "with_it": 5.54}, "d_band_centre_of_the_bonded_atoms_when_clean_eV": -0.19, "largest_move_of_a_slab_atom_Å": 0.49, "wavenumbers_cm-1": "123i 47 57 61 96 111 122 133 172 220 261 344 400 636 855", "structure_Å": "Mo1 0.00 0.00 0.74; Br2 0.86 0.91 2.86; Br3 -1.18 -2.07 1.98; O4 2.66 -1.51 1.46; O5 -1.80 0.76 0.50; Mo(s) 0.44 -1.07 -1.62; Mo(s) -0.90 1.81 -1.14; Si(s) -1.67 -2.31 -0.45; Si(s) 1.59 1.37 -0.45; Si(s) 2.35 -1.44 -0.07; Si(s) -3.42 0.27 0.12"}}, "run_times": ["a search for a fragment's poses with the learned potential PET-MAD (65 atoms): 764 s on 16 vCPUs (Intel Xeon).", "a search for a step's saddles with the learned potential PET-MAD (65 atoms): 701 s on 16 vCPUs (AMD EPYC).", "rev-vdW-DF2 search for a saddle and its ends in our DFT code, with the learned potential PET-MAD choosing the steps, 3 runs (65 atoms): 518 to 2,478 s each on 16 vCPUs (Intel Xeon).", "rev-vdW-DF2 relaxation of a slab in our DFT code (60 atoms): 35 s on 16 vCPUs (Intel Xeon).", "rev-vdW-DF2 single point on a slab in our DFT code, with a search for lower electronic states, 3 runs (60 to 65 atoms): 17 to 258 s each on 16 vCPUs (AMD EPYC, Intel Xeon).", "r²SCAN+rVV10 single point on a slab in our DFT code, with a search for lower electronic states, 2 runs (60 to 65 atoms): 61 to 90 s each on 16 vCPUs (AMD EPYC).", "optB88-vdW single point on a slab in our DFT code, with a search for lower electronic states, 2 runs (60 to 65 atoms): 25 to 101 s each on 16 vCPUs (AMD EPYC, Intel Xeon).", "RPBE single point on a slab in our DFT code, with a search for lower electronic states, 2 runs (60 to 65 atoms): 34 to 37 s each on 16 vCPUs (Intel Xeon).", "searches for saddles and their ends with a learned potential, and not DFT (65 atoms): 32 s on one shared H100.", "rev-vdW-DF2 relaxation of a held top in our DFT code, with the learned potential PET-MAD choosing the steps (65 atoms): 262 s on 16 vCPUs (Intel Xeon).", "rev-vdW-DF2 force constants of an adsorbate by finite differences in our DFT code (65 atoms): 752 s on 16 vCPUs (Intel Xeon)."]}